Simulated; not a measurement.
{"reaction": "[Zr(OH)₄(H₂O)₂] + NO₃⁻ + H⁺ ⇌ [Zr(NO₃)(OH)₃(H₂O)₂] + H₂O", "what": "Exchange of hydroxide, oxide or water for NO₃⁻, and a proton, to give Zr(IV) with 1 × nitrate, at a net charge of 0", "ligand": {"name": "nitrate", "as_a_neutral_molecule": "HNO₃", "SMILES_without_its_movable_protons,_and_with_its_donors_numbered": "[O-:1][N+]([O-:2])=[O:3]"}, "about": "An equilibrium in water at 25 °C and infinite dilution, of the sort that decides what wet etches, cleans and polishes dissolve and keep in solution. A complex here has one central atom, and is given in its lowest form found, with whatever number of bound waters that has. Ions and ligands are crossed to fill series, so many of these species would really precipitate, polymerise or react further, or form too slowly to be seen, and none of that is considered.", "series": ["Exchange of hydroxide, oxide or water for NO₃⁻, and a proton, to give M(IV) with 1 × nitrate, at a net charge of 0", "Exchange of hydroxide, oxide or water for L, with a charge of −1, and a proton, to give Zr(IV) with 1 × L, at a net charge of 0", "Exchange of hydroxide, oxide or water for NO₃⁻, and a proton, to give Zr(IV) with n × nitrate, at a net charge of 0", "Exchange of hydroxide, oxide or water for NO₃⁻, and a proton, to give Zr(IV) with 1 × nitrate, at a net charge of q"], "method": {"solvent": "There are two models of the water, both inside a continuum. The fuller one gives each solute 12 explicit outer waters, beyond any that are bound to its centre. The other has no outer waters. The continuum has no hydrogen bonds, and hydrates small or highly charged ions too weakly, so without outer waters a reaction that neutralises charge is often too favourable by many powers of ten.", "structures": "The learned potential OrbMol-v2, with a cheap continuum and corrections from DFT, searched the number of bound waters, the donors, the protons' places, the shape and the conformation. The lowest forms were then relaxed in B3LYP-D4 by PySCF, in C-PCM water with SMD's radii, with def2-SVP on H to F, def2-TZVP on heavier atoms (less the main groups' f functions), and diffuse functions on N, chalcogens and halogens. They were ranked by their free energy in ωB97M-V, the main method, less 8 kJ/mol for each bound water, which is our estimate of its gain from outer waters. The lowest was given outer waters, as were any close second and any likely form with one or two more bound waters, which may last only among outer ones. The lowest of those was then taken, by that method and the potential's vibrations, or by DFT's own where those were in doubt. It's used in every method. The model with no outer waters uses the form from which that cluster was begun, which needn't be its own lowest. Except under its clusters, a species is described below as it is with no outer waters.", "outer_waters": "The learned potential searched about 250 arrangements of the outer waters on that form, and B3LYP-D4 relaxed the whole of the likeliest cluster in which the solute keeps its protons and ligands. Its vibrations are from one-sided differences of DFT's forces, less the potential's estimate of their anharmonic error. A solute X has the chemical potential of X(H₂O)₁₂, less that of (H₂O)₁₂ at a twelfth of the liquid's concentration. One minimum so stands for the liquid's many arrangements. Bound waters may come off as it relaxes, which leaves more than 12 outer ones, and those further ones are subtracted at water's own chemical potential. The solute's conformation isn't searched again among the waters, so it may keep an inner hydrogen bond that they would really open. A free ligand, or an ion with only water's ligands, usually has the mean of two or three independent searches. Any CCSD(T) value with outer waters is ωB97M-V's, plus what CCSD(T) changes in the reaction without them, in which each proton is for this counted as H₃O⁺ less H₂O. There is none if a species has another form among the waters.", "free_energies": "All methods share the terms for nuclear motion: a rigid rotor with B3LYP-D4's unscaled harmonic vibrations, from differences of its forces, with Grimme's free-rotor entropy for modes under about 100 cm⁻¹. Small imaginary wavenumbers, which waters' nearly free turns often give, count as real. The terms include the spin's multiplicity and the symmetry number, which for a complex and its clusters is that of its donors on the nearest ideal polyhedron, halved if it's chiral and its ligand isn't. A linear complex has the whole molecule's, if that is larger. Other forms, conformers and orbital degeneracy aren't counted. Solutes are at 1 mol/L, and water is the pure liquid.", "stand_ins": "So it searched again, with a closed-shell element standing in for the centre, for the outer waters of [Zr(OH)₄(H₂O)₂], and for the outer waters of [Zr(NO₃)(OH)₃(H₂O)₂]. DFT relaxed both results with the real element, and the second was taken if it was clearly lower or a new form.", "energies": "Final energies are single points by PySCF, in the def2-TZVPD basis with density fitting, in SMD's continuum of water at 25 °C, with SMD18's radii for Br and I and at least 2 Å for each metal. Elements past Kr have def2's scalar-relativistic core potentials, and there is no other relativity, no spin–orbit coupling and no counterpoise correction. The second continuum is C-PCM, with 1.2 times the van der Waals radii (1.32 Å for H, and at least 2.4 Å for metals) and no surface tensions. The values in a vacuum are on the same structures. There most ions with two or more negative charges don't bind their last electrons, which only the basis holds in. CCSD(T) is a composite estimate of its basis limit in a vacuum, with ωB97M-V's solvation energy added: Hartree–Fock in quadruple zeta, MP2's correlation extrapolated from triple and quadruple zeta (both by PySCF), and Psi4's DLPNO-CCSD(T) less its local MP2 in triple zeta, with its normal cut-offs, but for a tight one on pairs and looser ones on triples. The bases are jun-cc-pV(n+d)Z for H, B to F and Al to Cl, cc-pwCVnZ for the d block, and aug-cc-pwCVnZ less its highest diffuse shell for the heavier p block, with core potentials from Cu on. The d block's outer cores and the heavier p block's d shells are correlated, and other cores are frozen. On 14 small reactions of ours, the local approximation was 0.014 eV (0.6% of their mean size) from canonical CCSD(T) on average, and at most 0.04 eV (3%), and bound every complex a little too weakly. ", "water": "With outer waters, a water molecule's chemical potential is the step from (H₂O)₁₂ to (H₂O)₁₃, by the means of about 16 searches of each. Without them, it's that of one molecule in the continuum, at 55.34 mol/L.", "protons": "With outer waters, the proton's chemical potential is calculated, as the step from (H₂O)₁₂ to H⁺(H₂O)₁₂. Without them it isn't calculated: its hydration free energy is −1112.5 kJ/mol, which Tissandier and colleagues derived from measurements (as given by Kelly, Cramer and Truhlar, J. Phys. Chem. B 111, 408).", "properties": "Charges, spins and Wiberg's bond orders are of ωB97M-V's orbitals in SMD, in intrinsic atomic orbitals that are built on the free atoms' Hartree–Fock orbitals. The frontier levels are that calculation's too, where the lowest empty one is often a diffuse state, and the dipole is about the centre of mass.", "tests": "Of 464 species that were searched again with twice the starts, 13 came out over 14 kJ/mol lower with outer waters, which is 2.5 powers of ten in a constant, and 13 as much higher. The largest fall was 25 kJ/mol. Of 925 searches of outer waters on ions that had several, 1 ended over 25 kJ/mol above their middle one, or the lower of two. Such a stray is left out, but wouldn't be noticed in a complex with a ligand, which nearly always has only one. In 189 reactions with no outer waters, ωB97M-V/def2-QZVPPD was 2.9 kJ/mol from the main method on average (4.2% of their free energies' mean size). In 189 reactions with no outer waters, ωB97M-V by Psi4 was 0.9 kJ/mol from the main method on average (1.3% of their free energies' mean size).", "runs": "The runs below include those on rival forms, whose warnings needn't apply to the forms that are used."}, "results": [{"model": "with 12 outer waters", "equation": "[Zr(OH)₄(H₂O)₂] + NO₃⁻ + H⁺ ⇌ [Zr(NO₃)(OH)₃(H₂O)₂] + H₂O", "known_error": "We found too few measured constants of this sort to check it. As a rough guide, this is the check of our binding constants. Against 553 binding constants that were measured, or follow from measured constants, ωB97M-V's values with 12 outer waters were 2.5 powers of ten off on average (50% of their mean size), with a mean error of +1.8.", "scatter": "Independent searches of one solute's outer waters scatter by about 6 kJ/mol, which here is a standard deviation of about 1.3 in the value.", "log₁₀ K of exchange": {"ωB97M-V": 1.1, "PBE0-D3(BJ)": 0.9, "r²SCAN-D4": -0.6, "CCSD(T)": 2.0}, "agreement": "The 4 methods differ in sign, and span 2.6, or 236% of ωB97M-V's value. They share the structures and the model of the water, whose errors aren't in that spread."}, {"model": "with no outer waters", "equation": "[Zr(OH)₄(H₂O)₂] + NO₃⁻ + H⁺ ⇌ [Zr(NO₃)(OH)₃(H₂O)₂] + H₂O", "known_error": "We found too few measured constants of this sort to check it. As a rough guide, this is the check of our binding constants. Against 553 binding constants that were measured, or follow from measured constants, ωB97M-V's values with no outer waters were 9.3 powers of ten off on average (185% of their mean size), with a mean error of +9.3.", "log₁₀ K of exchange": {"ωB97M-V": 3.5, "PBE0-D3(BJ)": 6.3, "r²SCAN-D4": 5.5, "LC-ωPBE-D3(BJ)": 6.0, "CCSD(T)": 6.0}, "agreement": "The 5 methods agree in sign, and span 2.8, or 80% of ωB97M-V's value. They share the structures and the model of the water, whose errors aren't in that spread.", "in_another_continuum": {"ωB97M-V in C-PCM": 3.4}}], "free_energy's_parts_kJ_per_mol": {"ωB97M-V energy in a vacuum": -1434.3, "ωB97M-V SMD solvation": 236.4, "the protons' cited hydration": 1112.5, "B3LYP-D4 nuclear motion, with spin and symmetry": 65.4, "total with no outer waters": -20.0, "ωB97M-V change to the model with outer waters": 13.5, "total with 12 outer waters": -6.4}, "species": [{"species": "[Zr(OH)₄(H₂O)₂]", "spin": "singlet", "coordination_number": 6, "shape": "distorted octahedral", "opposite_each_other": ["H₂O and OH", "H₂O and OH", "OH and OH"], "bonds_to_the_centre": [{"donor": "OH", "B3LYP-D4_lengths_Å": [2.015, 2.015, 2.033, 2.061], "ωB97M-V_bond_orders": [0.83, 0.83, 0.79, 0.7]}, {"donor": "H₂O", "B3LYP-D4_lengths_Å": [2.362, 2.386], "ωB97M-V_bond_orders": [0.27, 0.25]}], "ωB97M-V_charges_e": {"Zr": 1.71, "H₂O, on average": 0.15, "OH, on average": -0.51}, "most_positive_proton": {"on": "O", "ωB97M-V_charge_e": 0.434, "B3LYP-D4_bond_length_Å": 0.97}, "ωB97M-V_levels_eV": {"highest filled": -10.62, "lowest empty": 0.563}, "ωB97M-V_dipole_D": 12.21, "ωB97M-V_SMD_solvation_energy_kJ_per_mol": -176.8, "CCSD_T1_diagnostic": 0.0161, "B3LYP-D4_zero_point_energy_kJ_per_mol": 250.1, "symmetry_number": 2, "searched": {"relaxations by the learned potential": 264, "constitutions ranked by DFT": 14, "forms that DFT began to relax": 6}, "other_forms": [{"form": "[Zr(OH)₄(H₂O)]", "spin": "singlet", "shape": "trigonal bipyramidal", "donors": {"OH": 4, "H₂O": 1}, "free_energy_above_it_with_no_outer_waters_kJ_per_mol": {"ωB97M-V": 7.4, "PBE0-D3(BJ)": 0.7, "r²SCAN-D4": 7.3, "LC-ωPBE-D3(BJ)": 3.1}}, {"form": "[Zr(OH)₄(H₂O)₃]", "spin": "singlet", "shape": "capped octahedral", "donors": {"H₂O": 3, "OH": 4}, "free_energy_above_it_with_no_outer_waters_kJ_per_mol": {"ωB97M-V": 27.1, "PBE0-D3(BJ)": 32.0, "r²SCAN-D4": 24.3, "LC-ωPBE-D3(BJ)": 34.2}}], "its_clusters_with_outer_waters": [{"hydrogen_bonds_given_to_the_outer_waters": 7, "hydrogen_bonds_taken_from_them": 5, "ωB97M-V_charge_on_them_e": 0.01, "B3LYP-D4_bonds_to_the_centre_Å": {"OH": [2.018, 2.043, 2.054, 2.1], "H₂O": [2.294, 2.315]}, "ωB97M-V_chemical_potential_less_that_with_no_outer_waters_kJ_per_mol": -18.4}, {"hydrogen_bonds_given_to_the_outer_waters": 7, "hydrogen_bonds_taken_from_them": 4, "ωB97M-V_charge_on_them_e": 0.1, "B3LYP-D4_bonds_to_the_centre_Å": {"OH": [2.018, 2.028, 2.04, 2.074], "H₂O": [2.307, 2.366]}, "ωB97M-V_chemical_potential_less_that_with_no_outer_waters_kJ_per_mol": -4.7}, {"hydrogen_bonds_given_to_the_outer_waters": 8, "hydrogen_bonds_taken_from_them": 7, "ωB97M-V_charge_on_them_e": -0.05, "B3LYP-D4_bonds_to_the_centre_Å": {"OH": [2.003, 2.031, 2.077, 2.115], "H₂O": [2.304, 2.339]}, "ωB97M-V_chemical_potential_less_that_with_no_outer_waters_kJ_per_mol": -9.5}]}, {"species": "NO₃⁻", "spin": "singlet", "ωB97M-V_most_negative_donor's_charge_e": -0.6, "ωB97M-V_levels_eV": {"highest filled": -9.76, "lowest empty": 1.329}, "ωB97M-V_dipole_D": 0.0, "ωB97M-V_SMD_solvation_energy_kJ_per_mol": -255.6, "CCSD_T1_diagnostic": 0.0188, "B3LYP-D4_zero_point_energy_kJ_per_mol": 36.6, "symmetry_number": 6, "searched": {"relaxations by the learned potential": 132, "constitutions ranked by DFT": 1, "forms that DFT began to relax": 1}, "its_clusters_with_outer_waters": [{"hydrogen_bonds_given_to_the_outer_waters": 0, "hydrogen_bonds_taken_from_them": 5, "ωB97M-V_charge_on_them_e": -0.22, "ωB97M-V_chemical_potential_less_that_with_no_outer_waters_kJ_per_mol": 8.0}, {"hydrogen_bonds_given_to_the_outer_waters": 0, "hydrogen_bonds_taken_from_them": 5, "ωB97M-V_charge_on_them_e": -0.22, "ωB97M-V_chemical_potential_less_that_with_no_outer_waters_kJ_per_mol": 6.3}, {"hydrogen_bonds_given_to_the_outer_waters": 0, "hydrogen_bonds_taken_from_them": 6, "ωB97M-V_charge_on_them_e": -0.24, "ωB97M-V_chemical_potential_less_that_with_no_outer_waters_kJ_per_mol": 8.5}]}, {"species": "[Zr(NO₃)(OH)₃(H₂O)₂]", "spin": "singlet", "coordination_number": 6, "shape": "distorted octahedral", "opposite_each_other": ["H₂O and OH", "H₂O and OH", "O of NO₃ and OH"], "bonds_to_the_centre": [{"donor": "O of NO₃", "B3LYP-D4_lengths_Å": [2.297], "ωB97M-V_bond_orders": [0.33]}, {"donor": "OH", "B3LYP-D4_lengths_Å": [1.977, 1.982, 1.989], "ωB97M-V_bond_orders": [0.93, 0.91, 0.87]}, {"donor": "H₂O", "B3LYP-D4_lengths_Å": [2.313, 2.325], "ωB97M-V_bond_orders": [0.3, 0.29]}], "ωB97M-V_charges_e": {"Zr": 1.73, "NO₃": -0.72, "OH, on average": -0.44, "H₂O, on average": 0.15}, "most_positive_proton": {"on": "O", "ωB97M-V_charge_e": 0.441, "B3LYP-D4_bond_length_Å": 0.971}, "ωB97M-V_levels_eV": {"highest filled": -10.683, "lowest empty": 0.533}, "ωB97M-V_dipole_D": 12.64, "ωB97M-V_SMD_solvation_energy_kJ_per_mol": -165.2, "CCSD_T1_diagnostic": 0.0175, "B3LYP-D4_zero_point_energy_kJ_per_mol": 263.1, "symmetry_number": 1, "searched": {"relaxations by the learned potential": 528, "constitutions ranked by DFT": 56, "forms that DFT began to relax": 10}, "other_forms": [{"form": "[Zr(NO₃)(OH)₃(H₂O)]", "spin": "singlet", "shape": "octahedral", "donors": {"O of NO₃": 2, "OH": 3, "H₂O": 1}, "free_energy_above_it_with_no_outer_waters_kJ_per_mol": {"ωB97M-V": 0.3, "PBE0-D3(BJ)": 0.1, "r²SCAN-D4": 1.2, "LC-ωPBE-D3(BJ)": -1.3}}, {"form": "[Zr(NO₃)(OH)₃(H₂O)₃]", "spin": "singlet", "shape": "capped octahedral", "donors": {"O of NO₃": 1, "H₂O": 3, "OH": 3}, "free_energy_above_it_with_no_outer_waters_kJ_per_mol": {"ωB97M-V": 22.0, "PBE0-D3(BJ)": 30.7, "r²SCAN-D4": 22.0, "LC-ωPBE-D3(BJ)": 29.8}}], "B3LYP-D4_harmonic_wavenumbers_cm⁻¹": "20 40 67 68 96 106 117 131 136 162 167 170 174 182 190 222 226 245 296 328 332 350 359 380 549 553 570 591 625 719 760 818 842 1108 1325 1476 1574 1597 3436 3744 3793 3821 3829 3840 3850", "B3LYP-D4_atoms_Å": "Zr 0.000 0.000 0.000; O -0.474 1.681 -1.492; N -0.896 1.789 -2.693; O -0.839 2.889 -3.239; O -1.354 0.790 -3.278; O 1.525 -0.584 -1.122; O -0.267 -1.514 1.262; O -1.384 -1.183 -1.427; O -2.069 0.799 0.698; O 0.887 1.316 1.179; H -0.579 -2.407 1.057; H -1.542 -0.632 -2.231; H 0.622 2.010 1.797; H -2.675 0.165 1.115; H 1.619 -1.277 -1.790; H -2.605 1.315 0.072; H -2.257 -1.437 -1.087", "forms_compared_with_outer_waters": {"about": "Each is from its own search, and as DFT left it. Their free energies are by ωB97M-V and the learned potential's vibrations, and are unsure by about 10 kJ/mol. ", "forms": [{"form": "[Zr(NO₃)(OH)₃(H₂O)₂]", "spin": "singlet", "shape": "octahedral", "donors": {"O of NO₃": 1, "OH": 3, "H₂O": 2}, "free_energy_kJ_per_mol": 0}, {"form": "[Zr(NO₃)(OH)₃(H₂O)₃]", "spin": "singlet", "shape": "capped trigonal prismatic", "donors": {"O of NO₃": 1, "H₂O": 3, "OH": 3}, "free_energy_kJ_per_mol": 12}, {"form": "[Zr(NO₃)(OH)₃(H₂O)₃]", "spin": "singlet", "shape": "capped octahedral", "donors": {"O of NO₃": 1, "H₂O": 3, "OH": 3}, "free_energy_kJ_per_mol": 15}]}, "its_clusters_with_outer_waters": [{"hydrogen_bonds_given_to_the_outer_waters": 6, "hydrogen_bonds_taken_from_them": 7, "ωB97M-V_charge_on_them_e": 0.1, "B3LYP-D4_bonds_to_the_centre_Å": {"O of NO₃": [2.319], "OH": [1.967, 1.973, 2.027], "H₂O": [2.305, 2.34]}, "ωB97M-V_chemical_potential_less_that_with_no_outer_waters_kJ_per_mol": 8.3}], "the_first_cluster's_B3LYP-D4_atoms_Å": "Zr 0.000 0.000 0.000; O -0.091 1.892 -1.337; N -0.333 2.160 -2.554; O 0.114 3.193 -3.042; O -1.037 1.370 -3.229; O 1.522 -0.613 -1.095; O -0.519 -1.636 1.080; O -1.360 -0.886 -1.686; O -2.024 0.939 0.577; O 0.958 1.034 1.372; H -0.276 -2.544 0.778; H -1.363 -0.224 -2.414; H 0.731 1.234 2.310; H -2.578 0.252 1.029; H 1.596 -0.980 -2.012; H -2.582 1.252 -0.193; H -2.317 -1.057 -1.470; O -3.157 -1.331 1.535; H -3.464 -1.533 2.431; H -2.210 -1.624 1.475; O -2.156 -4.828 -3.984; H -3.021 -4.915 -3.552; H -2.354 -4.420 -4.841; O 1.671 -1.780 -3.559; H 0.987 -2.446 -3.328; H 1.236 -1.178 -4.206; O -3.950 -1.248 -1.059; H -4.432 -2.003 -1.428; H -3.870 -1.407 -0.089; O -0.358 -3.357 -2.484; H -1.014 -3.860 -3.021; H -0.794 -2.509 -2.244; O 2.788 -2.786 0.186; H 2.425 -1.970 -0.224; H 2.006 -3.373 0.220; O -0.365 -1.322 3.801; H -1.207 -1.660 4.141; H -0.409 -1.469 2.822; O 0.462 0.036 -5.295; H -0.127 -0.365 -5.952; H -0.129 0.546 -4.708; O 0.265 -4.077 0.055; H 0.005 -3.955 -0.895; H -0.112 -4.925 0.335; O 0.084 1.411 3.975; H -0.165 0.458 3.997; H -0.715 1.885 3.649; O -3.629 1.497 -1.502; H -3.042 1.534 -2.277; H -3.946 0.568 -1.488; O -1.969 2.792 2.693; H -2.862 2.787 3.069; H -2.021 2.200 1.910"}], "run_times": ["a search by a learned potential (OrbMol-v2, with a cheap continuum), with single points by B3LYP-D4 in C-PCM water in PySCF, 4 runs (3 to 23 atoms): 18 to 452 s each on 8 vCPUs (AMD EPYC).", "relaxation of the likeliest forms by B3LYP-D4 in C-PCM water, in PySCF, 3 runs (14 to 20 atoms): 84 to 622 s each on 8 vCPUs (Intel Xeon).", "a search by a learned potential (OrbMol-v2, with a cheap continuum), with single points and forces by B3LYP-D4 in C-PCM water in PySCF, 3 runs (21 to 23 atoms): 198 to 775 s each on 8 vCPUs (AMD EPYC, Intel Xeon).", "relaxation of the likeliest forms by B3LYP-D4 in C-PCM water, in PySCF, 2 runs (3 to 4 atoms): 17 to 21 s each on 4 vCPUs (AMD EPYC).", "vibrations by B3LYP-D4 in C-PCM water, in PySCF, 3 runs (3 to 12 atoms): 5 to 289 s each on 4 vCPUs (AMD EPYC, Intel Xeon).", "def2-TZVPD single points in PySCF, in four functionals in SMD water, and in ωB97M-V also in C-PCM and a vacuum, 11 runs (3 to 20 atoms): 11 to 756 s each on 4 vCPUs (AMD EPYC).", "vibrations by B3LYP-D4 in C-PCM water, in PySCF, 5 runs (14 to 20 atoms): 158 to 549 s each on 16 vCPUs (AMD EPYC).", "a search for forms with more bound waters by a learned potential (OrbMol-v2, with a cheap continuum), with single points by B3LYP-D4 in C-PCM water in PySCF, 2 runs (21 to 23 atoms): 65 to 81 s each on 8 vCPUs (Intel Xeon).", "a search of outer waters by a learned potential (OrbMol-v2, with a cheap continuum), 9 runs (40 to 59 atoms): 620 to 1,238 s each on 32 vCPUs (AMD EPYC).", "relaxation with outer waters by B3LYP-D4 in C-PCM water, in PySCF, 15 runs (40 to 59 atoms): 320 to 3,027 s each on 16 vCPUs (AMD EPYC, Intel Xeon).", "a search of outer waters by a learned potential (OrbMol-v2, with a cheap continuum), with a closed-shell stand-in for the centre, 6 runs (51 to 59 atoms): 748 to 2,015 s each on 32 vCPUs (AMD EPYC, Intel Xeon).", "vibrations with outer waters by B3LYP-D4 in C-PCM water, in PySCF, 11 runs (40 to 53 atoms): 1,091 to 2,809 s each on 32 vCPUs (AMD EPYC, Intel Xeon).", "def2-TZVPD single points in PySCF, in three functionals in SMD water, 3 runs (51 atoms): 867 to 1,027 s each on 16 vCPUs (AMD EPYC, Intel Xeon).", "def2-TZVPD single points in PySCF, in three functionals in SMD water, 3 runs (40 atoms): 1,095 to 1,129 s each on 8 vCPUs (Intel Xeon).", "def2-TZVPD single points in PySCF, in three functionals in SMD water, 3 runs (53 to 59 atoms): 748 to 1,137 s each on 32 vCPUs (AMD EPYC, Intel Xeon)."]}